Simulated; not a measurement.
{"step": "Al(CH3)(Cp)* → Al(Cp)* + CH3*", "abbreviations": {"Cp": "cyclopentadienyl, C5H5"}, "face": "D0₂₃-ZrAl₃(110)", "about": "Part of a network of reactions for the thermal atomic layer deposition of ZrAl3 on itself. The slab was cut from the crystal at rev-vdW-DF2's lattice (a = 4.007, c = 17.296 Å), and is 8.6 Å thick, with its lowest 57% of atoms held and Al outermost. In rev-vdW-DF2 it had the lowest surface energy of 26 endings of 5 low-index faces that aren't polar, each in its smallest cell, at chemical potentials midway between those of the film's equilibria with its two neighbouring solids. In rev-vdW-DF2's tests of this slab with Cl, CO and an adatom, a finer k-mesh than the energies' moved an energy of adsorption by up to 0.03 eV (1.9%), a wider cell (where the site was the same) by 0.01 eV (0.7%), and more held layers by 0.05 eV (3.6%), where the percentages are of those energies' mean size. The film is taken to be this form of the crystal, though it may grow in another, or be amorphous.", "method": "Plane-wave PAW DFT in our DFT code. rev-vdW-DF2 made the structures and vibrations, from starts that learned potentials proposed, and r²SCAN+rVV10, optB88-vdW and RPBE are single points on those structures. optB88-vdW is close kin to rev-vdW-DF2, so their agreement shows little, and RPBE has no dispersion, so it binds large fragments too weakly. A star marks what is adsorbed. Each fragment is alone in its cell on a clean face, where a film that grows is crowded and rough. Energies are electronic, with no zero-point energy unless they say so. The slab is Al66Zr18, with its lowest 48 atoms held, in a cell of 1.47 nm² by 25 Å, with a dipole correction. Its k-mesh is 2×2 shifted for structures and 3×3 shifted for energies, which are extrapolated from a Gaussian smearing of 0.2 eV. Each energy had a search for lower electronic states. rev-vdW-DF2's also tested for a magnet, and the other methods have spin only where it found one. Wavenumbers are with the slab held still, so by the reduced mass the stretch of a bond to one of its atoms is too low, by up to about half where that atom is much the lighter. Reactants and products are each at their lowest found, and apart, from runs that aren't among those timed here. Atoms count as bonded within 1.22 times the sum of their covalent radii plus 0.1 Å, and hollows of different stacking aren't told apart.", "search": "The learned potential PET-MAD began 18 scans and 40 guesses with the bonds half made, and refined the lowest, which it also tried at 24 other places. Another learned potential climbed from 32 copies of the lowest tops. DFT tried 4 of the lowest paths, and a lower one may exist. Moves between sites and conformers are taken to be faster than the step. One calculator jumped between all these structures, which is the likely cause of any warning on its trajectory's energy.", "known_errors": ["Against 15 barriers of small molecules on Ru, Rh, Ir and NiAl, derived from measurements (three are those of functionals that match molecular beams, one of them RPBE), the mean absolute error was 0.41 eV (46% of the mean size) in rev-vdW-DF2, 0.50 (55%) in r²SCAN+rVV10, 0.35 (39%) in optB88-vdW and 0.16 (18%) in RPBE. On average rev-vdW-DF2 put the 7 from the gas 0.56 eV (77%) too low, the 5 splittings on the surface 0.29 eV (31%) too low and the 3 recombinations 0.28 eV (22%) too high. In rev-vdW-DF2, 29 differences between them of over 0.2 eV (0.87 on average) were 58% off, and 86% had the right sign. So rev-vdW-DF2 missed our pass mark (0.2 eV and 25%, with differences under 50% off and 85% right in sign). RPBE met it. Trends between faces are barely tested. No measured case had a halogen, a precursor or a large ligand, or was on Mo or a silicide.", "In all 26 whole reactions that were checked against tabulated enthalpies (of metal halides, carbonyls and RuO₄), all four methods put the way from the gaseous precursor to the film too far uphill, by a mean 1.6 to 1.9 eV a molecule (47% to 57% of the mean size). Their spread doesn't show this error, and how it's shared among the steps is unknown.", "A random 162 steps were searched again on PET-MAD alone, about three times as hard and from another seed. In rev-vdW-DF2 its top was over 0.1 eV lower (about 14% of a typical barrier) in 24, and that much higher in 11. Only 10 of the lower ones were converged saddles that lead to the products, and those were at most 0.5 eV lower.", "As a test of the program alone, VASP made r²SCAN+rVV10 single points on the same structures for 1099 steps of smaller fragments without spin. Its barriers differed from our DFT code's by a mean 0.004 eV (0.6% of their mean size), and by at most 0.03."], "outcome": "The top is a saddle that was converged on DFT's forces, with a negative curvature along its mode. DFT relaxations from its two sides gave the structures before and after it. Those could stop at 0.05 eV/Å, so either may be a shelf and no true minimum.", "top_above_the_reactants_eV": {"rev-vdW-DF2": 0.04, "r²SCAN+rVV10": 0.05, "optB88-vdW": 0.07, "RPBE": 0.06, "range": "0.03 eV, of values near zero (0.03 eV without RPBE)"}, "reaction_energy_eV": {"rev-vdW-DF2": -0.07, "r²SCAN+rVV10": -0.09, "optB88-vdW": -0.05, "RPBE": -0.32, "range": "0.27 eV, 204% of their mean size (0.04 eV without RPBE)", "signs": "agree"}, "rates": {"about": "By transition-state theory, at kT/h over the highest in free energy of the top and the two sides, with no tunnelling, diffusion or count of equivalent paths. Where two fragments meet, a constant is per site, and is to be multiplied by both coverages. The adsorbate's atoms vibrate harmonically on a rigid slab, with imaginary modes and those under 50 cm⁻¹ raised to that, which understates the entropy of what is loosely bound.", "°C": [200, 300, 400], "forward": {"rev-vdW-DF2_zero_point_change_to_the_top_eV": -0.02, "rev-vdW-DF2_prefactor_over_the_top_at_300_°C_per_s": "2.8e+12", "log10_rate_constant_per_s": {"rev-vdW-DF2": [12.1, 12.2, 12.3], "r²SCAN+rVV10": [12.1, 12.1, 12.2], "optB88-vdW": [11.9, 12.0, 12.1], "RPBE": [11.9, 12.0, 12.1], "range": [0.2, 0.2, 0.2], "range_without_RPBE": [0.2, 0.2, 0.2]}}, "backward": {"rev-vdW-DF2_zero_point_change_to_the_top_eV": -0.03, "rev-vdW-DF2_prefactor_over_the_top_at_300_°C_per_s": "5.4e+11", "log10_rate_constant_per_s": {"rev-vdW-DF2": [10.8, 11.0, 11.1], "r²SCAN+rVV10": [10.5, 10.7, 10.9], "optB88-vdW": [10.8, 11.0, 11.1], "RPBE": [8.0, 8.6, 9.1], "range": [2.8, 2.4, 2.0], "range_without_RPBE": [0.3, 0.3, 0.2]}}}, "in_rev-vdW-DF2": {"apart": {"Al(CH3)(Cp)*": "Al to 2 Al and 1 Zr; C to 1 Al", "Al(Cp)*": "Al to 4 Al and 1 Zr", "CH3*": "C to 1 Al"}, "along_the_path": {"before": {"eV_against_the_top_on_the_structures_mesh": -0.01, "parting_Al1–C2_Å": 2.19, "bonded": "Al to 3 Al and 1 Zr; C to 1 Al"}, "top": {"eV_against_the_top_on_the_structures_mesh": 0.0, "parting_Al1–C2_Å": 2.44, "bonded": "Al to 4 Al and 1 Zr; C to 1 Al"}, "after": {"eV_against_the_top_on_the_structures_mesh": -0.16, "parting_Al1–C2_Å": 3.66, "bonded": "Al to 4 Al and 1 Zr; C to 1 Al"}}, "at_the_top": {"bonds_to_the_slab_Å": {"Al1–Al(s)": [2.65, 2.92, 3.0, 3.17], "Al1–Zr(s)": [2.67], "C2–Al(s)": [2.12]}, "own_bonds_Å": {"Al1–C2": 2.44, "Al1–C6": 2.09, "Al1–C8": 2.54, "C6–C8": 1.46, "C8–C10": 1.4, "C10–C12": 1.43, "C6–C14": 1.45, "C12–C14": 1.4}, "bader_charge_e": -0.78, "bader_charges_e": {"Al1": 0.73, "C2": -0.82, "C6": -0.49, "C8": -0.14, "C10": -0.09, "C12": -0.13, "C14": -0.1}, "work_function_eV": {"clean": 4.21, "with_it": 3.8}, "d_band_centre_of_the_bonded_atoms_when_clean_eV": 1.24, "largest_move_of_a_slab_atom_Å": 0.18, "wavenumbers_cm-1": "64i 40 59 78 102 119 131 163 197 202 228 376 418 504 582 619 630 732 759 763 817 821 853 886 973 991 1045 1057 1100 1172 1234 1309 1364 1386 1395 1399 1451 2901 2949 2990 3082 3104 3115 3122 3130", "structure_Å": "Al1 0.00 0.00 1.18; C2 -2.17 0.34 2.25; H3 -3.24 0.58 2.36; H4 -2.06 -0.66 2.70; H5 -1.66 1.09 2.87; C6 0.93 -0.26 3.03; H7 0.38 0.42 3.69; C8 0.67 -1.69 2.95; H9 -0.26 -2.19 3.22; C10 1.85 -2.31 2.53; H11 1.98 -3.38 2.36; C12 2.86 -1.32 2.37; H13 3.90 -1.52 2.10; C14 2.32 -0.07 2.69; H15 2.84 0.88 2.70; Zr(s) 0.19 0.12 -1.48; Al(s) -0.31 2.66 0.01; Al(s) -2.35 0.64 0.15; Al(s) 2.80 -0.41 -0.26; Al(s) 0.76 -2.50 -0.29"}}, "run_times": ["a search for a fragment's poses with the learned potential PET-MAD (99 atoms): 1,008 s on 16 vCPUs (AMD EPYC).", "a search for a step's saddles with the learned potential PET-MAD (99 atoms): 1,038 s on 16 vCPUs (AMD EPYC).", "rev-vdW-DF2 search for a saddle and its ends in our DFT code, with the learned potential PET-MAD choosing the steps, 2 runs (99 atoms): 473 to 1,079 s each on 16 vCPUs (AMD EPYC, Intel Xeon).", "rev-vdW-DF2 relaxation of a slab in our DFT code (84 atoms): 34 s on 16 vCPUs (Intel Xeon).", "rev-vdW-DF2 single point on a slab in our DFT code, with a search for lower electronic states, 3 runs (84 to 99 atoms): 63 to 287 s each on 16 vCPUs (AMD EPYC, Intel Xeon).", "r²SCAN+rVV10 single point on a slab in our DFT code, with a search for lower electronic states, 2 runs (84 to 99 atoms): 99 to 276 s each on 16 vCPUs (AMD EPYC, Intel Xeon).", "optB88-vdW single point on a slab in our DFT code, with a search for lower electronic states, 2 runs (84 to 99 atoms): 32 to 56 s each on 16 vCPUs (AMD EPYC).", "RPBE single point on a slab in our DFT code, with a search for lower electronic states, 2 runs (84 to 99 atoms): 31 to 45 s each on 16 vCPUs (AMD EPYC, Intel Xeon).", "searches for saddles and their ends with a learned potential, and not DFT (99 atoms): 36 s on one shared H100.", "rev-vdW-DF2 force constants of an adsorbate by finite differences in our DFT code, 3 runs (99 atoms): 396 to 1,379 s each on 16 vCPUs (AMD EPYC, Intel Xeon)."]}